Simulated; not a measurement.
{"formula": "La5Au2Sb", "space_group": "I4/mcm", "property": "orbital make-up of the electronic states", "method": {"name": "r²SCAN, with Löwdin's projections of the states", "program": "our DFT code", "known_error": "In our tests on 61 crystals, our DFT code and VASP agreed within 0.05 eV on a centre and 1 point on a share nine times in ten, but another choice of orbitals often changes a share by 10 to 60% of itself, and typically moves a centre by 0.1 eV, or by 0.3 for an early metal's d and 0.7 for a metal's p."}, "notes": ["Our DFT code projects the states on free atoms' orbitals, made orthogonal by Löwdin's method, and our own script averages over energy, so counts and shares are approximate.", "A shell's centre is the mean energy of the middle 80% of its filled states, over all its element's atoms, and its marks are the means around their 10% and 90% points. Its count includes its share of the bonds, so a formally empty shell has one too.", "Energies are from the Fermi level, and states are counted down to −12 eV, or −17 for La 5d, Sb 5s and Sb 5p. A shell may have gaps between its marks, so its centre is a mean and needn't be a level. Weight in a distant band can pull a mark far out, and the centre too.", "Densities of states are of both spins, and are converged to about 5%, except beside narrow peaks and in dips. Those at the Fermi level are averaged over about 0.1 eV, so beside a steep edge they take in its tail.", "The rest of the states lies in shells that aren't named, such as most elements' outer s, or in no orbital, as between the atoms. Most metals' empty p shells aren't projected on, so their neighbours' counts and shares take in part of that weight.", "The d shell of La is wide enough to take in part of the neighbours' states, so its weight in the filled states and at the Fermi level can be too high.", "The f shell of La is empty in the free atom, so its count is mixed in from other states, and its weight in the filled states and at the Fermi level depends much on the projection.", "These states are calculated without spin–orbit coupling, which would split Au 5d and Sb 5p."], "caution": "The crystal's structure or ground state is in some doubt; see the notes after the results.", "structure": {"cell": {"a": 8.507, "c": 13.679}, "sites": [["La", "4c", 0, 0, 0], ["La", "16l", 0.1571, 0.6571, 0.1439], ["Au", "8h", 0.3639, 0.8639, 0], ["Sb", "4a", 0, 0, 0.25]], "relaxed_in": "r²SCAN", "starting_structure": "a calculated one, made by putting other elements into a structure from the Materials Project or the Crystallography Open Database and relaxing it with the learned potential PET-OMat"}, "values": {"filled_shells": {"La 5d": {"electrons_per_atom": 2.2, "centre_eV": -1.74, "lower_mark_eV": null, "upper_mark_eV": -0.2}, "La 4f": {"electrons_per_atom": 0.1, "centre_eV": -1.57, "lower_mark_eV": -5.0, "upper_mark_eV": -0.1}, "Au 5d": {"electrons_per_atom": 9.5, "centre_eV": -5.0, "lower_mark_eV": -5.4, "upper_mark_eV": -4.6}, "Sb 5s": {"electrons_per_atom": 1.5, "centre_eV": -9.45, "lower_mark_eV": -9.6, "upper_mark_eV": -8.9}, "Sb 5p": {"electrons_per_atom": 3.7, "centre_eV": -2.77, "lower_mark_eV": -3.3, "upper_mark_eV": -1.7}}, "states_at_the_fermi_level_per_eV_per_atom": 0.93, "mean_states_per_eV_per_atom_in_ranges_from_the_fermi_level": {"−1.5 to 0 eV": 0.8, "−0.3 to 0 eV": 0.89, "0 to 0.3 eV": 1.2, "0 to 1.5 eV": 1.52}, "shares_at_the_fermi_level_percent": {"La 5d": 73, "La 4f": 8, "Au 5d": 2, "Sb 5p": 2, "the rest": 14}, "states_at_the_fermi_level_per_eV_per_atom_of_its_element": {"La 5d": 1.09, "La 4f": 0.12, "Au 5d": 0.089, "Sb 5s": 0.028, "Sb 5p": 0.16}}, "ground_state": {"method": "r²SCAN", "program": "our DFT code", "energy_above_hull_meV_per_atom": 36, "magnetic_order": "ferromagnetic"}, "notes_on_the_results": {"notes": ["Part of La 5d lies far down, among the s bands, which pull its lower mark down to −5.0 eV, so that isn't given as a value.", "Within 1.5 eV of the Fermi level the density of states, per eV and atom and averaged over about 0.1 eV, is highest (3.03) at the upper end of that range. Within 1.5 eV of the Fermi level it is lowest (0.36) at the lower end of that range.", "The remaining notes are on the crystal's structure and ground state.", "DFT often gives a metal weak moments that the real one lacks, so this one's may not be real."]}, "run_times": {"this_property": ["Our DFT code, r²SCAN single point with density of states, 2 runs (16 atoms, 5×5×5 k-mesh, 10×10×10 k-mesh for the density of states, spin-polarised): 3.8 to 4.7 min each on 16 vCPUs (Intel Xeon)."]}}